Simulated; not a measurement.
{"formula": "BiVO4", "space_group": "I4_1/a", "property": "electric field gradients and quadrupole couplings", "method": {"name": "r²SCAN", "program": "dft", "known_error": "In our tests on 74 crystals, 83 quadrupole couplings of various elements lay typically 10% from the measured ones, and within 25% four times in five, though small ones can be far off."}, "notes": ["The gradients are for atoms at rest. Vzz is the tensor's principal value of largest size. A coupling is the size of eQVzz/h, for the isotope's tabulated quadrupole moment Q (Stone, IAEA, INDC(NDS)-0833, 2021, and for Bi arXiv:2503.19488). The gradients are calculated with harder PAW data than usual, which can change the gradients at elements other than Bi by about a tenth.", "Spin–orbit coupling is left out, which can move the gradients at and beside Bi. In our tests it moved some heavy elements' by next to nothing, and Bi's in Bi₂Se₃ by over half.", "The remaining notes are on the crystal's structure and ground state.", "With spin–orbit coupling a gap in r²SCAN is usually too narrow, so it needn't be nearer the real one than the gap without."], "values": {"sites": {"Bi": {"Vzz_1e21_V_per_m2": 0.77, "asymmetry": 0.0, "Vzz_axis": "along c", "isotope": "209Bi", "quadrupole_coupling_size_MHz": 7.82, "highest_NQR_line_MHz": 1.3}, "V": {"Vzz_1e21_V_per_m2": 4.23, "asymmetry": 0.0, "isotope": "51V", "quadrupole_coupling_size_MHz": 5.32, "highest_NQR_line_MHz": 1.14}, "O": {"Vzz_1e21_V_per_m2": -4.0, "asymmetry": 0.45, "isotope": "17O", "quadrupole_coupling_size_MHz": 2.48, "highest_NQR_line_MHz": 0.716}}}, "structure": {"origin_choice": 2, "cell": {"a": 5.121, "c": 11.621}, "sites": [["Bi", "4a", 0, 0.25, 0.125], ["V", "4b", 0, 0.25, 0.625], ["O", "16f", 0.1391, 0.0011, 0.7037]], "relaxed_in": "r²SCAN", "starting_structure": "a calculated one from the Materials Project"}, "measured": ["The measured quadrupole coupling of its V atoms is 4.97 MHz, for ⁵¹V, by solid-state nuclear magnetic resonance, on a polycrystal, for the crystal whose published structure has space group C2/c (Yang et al., Nature Communications, 2018).", "The measured asymmetry of the field gradient of its V atoms is 0.38, by solid-state ⁵¹V NMR, on a polycrystal, for the crystal whose published structure has space group C2/c (Yang et al., Nature Communications, 2018)."], "ground_state": {"method": "r²SCAN", "program": "dft", "energy_above_hull_meV_per_atom": 0, "magnetic_order": "none"}, "notes_on_the_results": {"notes": ["By Löwdin's projections, Bi's p orbital along the axis of Vzz holds 0.49 electrons, and the two across it 0.48 each on average. These counts move charge from anions to cations, so they compare only between sites with like neighbours, and to about 0.03 electron. So small an imbalance says little about the gradient.", "The remaining notes are on the crystal's structure and ground state.", "The crystal's relaxation began in space group C2/c with 12 atoms in the primitive cell, and ended within 0.03 Å of the higher symmetry of space group I4_1/a.", "Without spin–orbit coupling, a wide gap in r²SCAN of an oxide of Bi is typically within about 10% of the measured edge of absorption."]}, "run_times": {"this_property": ["r²SCAN single point with electric field gradients (12 atoms, 256 k-points, 800 eV cutoff): 10 s on 4 vCPUs (AMD EPYC).", "r²SCAN single point (12 atoms, 256 k-points): 6 s on 4 vCPUs (AMD EPYC).", "Together these used 64 vCPU-seconds."]}}